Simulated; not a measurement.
{"material": "amorphous B₃₃Si₃₁Ca₂₇Al₉ oxide", "nominal_atomic_percent": {"Al": 3.57, "B": 13.1, "Ca": 10.71, "O": 60.32, "Si": 12.3}, "how_its_cells_were_made": "The learned potential PET-MAD-S 1.6 cooled 6 melts of about 98 atoms (starting temperature 3700 to 4200 K) at 100 to 120 K/ps, with its pressure corrected to DFT's, to 45% of their starting temperature, and then to 300 K in a few ps. VASP, in r²SCAN+rVV10 without spin, then relaxed each glass's atoms and volume at 0 K. Springs kept the hot anions from pairing. So fast a quench leaves more disorder than a real glass has, and the composition may really crystallise or unmix.", "caution": "Some of these results are doubtful; see the notes after them.", "cell": "Number 2 of 6. One cell's values scatter about the glass's.", "atoms_in_the_cell": {"Al": 4, "B": 12, "Ca": 10, "O": 58, "Si": 12}, "structure": {"method": "A learned potential's quench, last relaxed in r²SCAN+rVV10 by our DFT code.", "cubic_cell_side_angstrom": 10.801, "positions_angstrom": {"Al": [[4.53, 4.6, 1.84], [10.71, 9.98, 7.56], [2.1, 9.48, 0.34], [9.66, 7.4, 2.47]], "B": [[3.16, 9.52, 6.53], [8.76, 10.8, 0.45], [4.78, 2.36, 10.68], [6.87, 3.36, 6.3], [0.48, 7.23, 8.08], [9.29, 10.05, 2.85], [2.77, 0.0, 2.46], [1.14, 3.72, 4.83], [3.37, 0.89, 4.72], [3.31, 5.1, 4.46], [8.27, 5.35, 5.49], [10.66, 7.62, 10.48]], "Ca": [[7.63, 8.02, 0.15], [1.11, 7.21, 5.09], [10.64, 1.86, 2.09], [7.86, 2.69, 9.92], [7.35, 8.2, 6.65], [4.72, 9.99, 9.62], [1.36, 5.03, 2.3], [9.02, 5.37, 8.22], [8.86, 0.87, 5.52], [5.7, 1.03, 7.09]], "O": [[7.0, 10.34, 5.64], [5.12, 8.69, 5.07], [7.51, 7.09, 8.68], [7.95, 6.87, 2.3], [4.3, 4.73, 5.42], [8.97, 9.79, 7.44], [6.51, 9.81, 8.3], [2.6, 0.72, 3.61], [8.88, 6.42, 6.01], [3.86, 10.03, 7.46], [5.26, 1.6, 9.8], [0.34, 0.46, 6.39], [10.69, 3.94, 1.02], [10.48, 7.02, 9.19], [4.4, 3.14, 0.79], [7.13, 2.28, 5.62], [0.72, 3.24, 3.67], [4.02, 10.62, 1.9], [8.89, 1.31, 0.56], [1.67, 10.33, 1.83], [0.91, 2.02, 10.55], [0.79, 3.09, 6.06], [0.22, 10.72, 9.07], [6.08, 6.57, 4.17], [1.13, 6.08, 7.59], [9.78, 7.29, 0.64], [7.83, 1.26, 8.2], [6.94, 4.68, 9.42], [2.44, 9.1, 5.6], [8.44, 10.11, 10.05], [5.42, 6.82, 10.15], [8.07, 5.01, 4.16], [9.83, 3.58, 9.27], [3.27, 4.38, 7.83], [5.68, 3.39, 7.09], [5.37, 5.97, 7.6], [4.68, 0.49, 4.87], [9.53, 8.87, 3.47], [8.93, 9.88, 1.47], [0.89, 8.43, 10.62], [7.72, 4.46, 6.45], [6.21, 4.88, 2.15], [4.67, 8.15, 2.56], [2.84, 1.5, 5.82], [2.96, 6.55, 9.29], [6.28, 10.1, 3.1], [3.51, 8.43, 0.14], [9.43, 0.47, 3.4], [0.21, 6.63, 3.17], [1.9, 4.9, 4.93], [1.47, 4.46, 9.74], [0.51, 8.33, 7.33], [6.01, 9.48, 0.58], [1.86, 1.77, 8.14], [3.57, 5.8, 0.96], [3.5, 4.44, 3.21], [3.39, 6.65, 4.33], [2.58, 0.03, 10.09]], "Si": [[6.3, 6.06, 8.97], [1.41, 1.69, 6.58], [7.09, 5.8, 3.13], [2.2, 5.3, 8.61], [1.39, 0.93, 9.45], [5.26, 9.56, 1.95], [4.75, 7.47, 4.03], [0.23, 3.54, 10.32], [4.62, 4.65, 6.96], [3.84, 6.89, 10.61], [7.94, 10.5, 8.53], [5.81, 10.13, 4.63]]}}, "density": {"method": "The volume that VASP's r²SCAN+rVV10 gave after the learned potential's quench.", "known_error": "It was 4% from the measured density (root mean square) in 45 oxide glasses and dense films.", "g_per_cm3": 2.51}, "thermal_conductivity": {"method": "Calculated by the harmonic theory of Allen and Feldman, in r²SCAN+rVV10 without spin, by our plane-wave PAW DFT code. That relaxed the cell's atoms again at its volume, to 0.003 eV/Å, and found its force constants by perturbation theory, at 500 eV and Γ. They were interpolated to 4×4×4 wavevectors, with the long-ranged forces of the Born charges. A mode's diffusivity sums its couplings to the others by the heat flux, and we gave that sum's delta function a Gaussian's standard deviation of 1.5 meV, which is four spacings of the lower half of the modes. The modes have Bose–Einstein statistics, and the structure is frozen at every temperature. Anharmonicity, the long free paths of sound waves, any electrons' heat and a film's interfaces are left out.", "known_error": "It usually reads low, and it failed its check on films. For about 55 bulk oxide glasses at room temperature, it gave a median 0.8 of the measured value, and 0.65 to 1.1 for eight in ten. About a quarter of those were measured as diffusivities, which we multiplied by our own heat capacities. For 19 oxide and nitride films the median was 0.8 too, but that range was 0.5 to 1.6, and it predicted the changes between one laboratory's films no better than assuming none. In–Zn and In–Ga–Zn oxides read 0.45 to 0.75, and no oxide of Hf or Zr could be checked. Other temperatures are nearly unchecked, and the cold values can be much lower still, as Si₃N₄'s was at 100 K.", "at_300_k_w_per_m_k": 0.738, "along_x_y_and_z_at_300_k_w_per_m_k": [0.662, 0.712, 0.84], "by_temperature_w_per_m_k": {"100 K": 0.41, "150 K": 0.546, "200 K": 0.634, "250 K": 0.694, "300 K": 0.738, "400 K": 0.797, "500 K": 0.834, "600 K": 0.858}}, "dielectric_response": {"method": "Perturbation theory in r²SCAN+rVV10 by our DFT code, on a shifted 2×2×2 mesh, with the ions' part from the harmonic modes at Γ. One soft mode can dominate that part in a cell.", "known_error": "These weren't themselves checked against measurements. In 356 oxide cells both constants were a median 2% above those of a method in VASP, whose static constant erred by about 25% against measured oxides. That one was 1.6 to 1.8 times too high for five of nine films with much La or Zr, and only 0.4 to 0.6 of the four highest measured constants, those of Nb₂O₅, SrTa₂O₆, LaLuO₃ and a bismuth borate.", "electronic_dielectric_constant": 2.48, "static_dielectric_constant": 5.97, "mean_born_charges_e": {"Al": 2.71, "B": 2.1, "Ca": 2.36, "O": -1.67, "Si": 3.11}}, "notes_on_the_results": {"caution": ["In this cell, as last relaxed in r²SCAN+rVV10 by our DFT code, boron has only two neighbours within 2 Å at 2 of 12 sites. The learned potential's fast quench often leaves such atoms, which a real glass needn't have. In r²SCAN+rVV10, cells with them typically have a harmonic mode at 1,800 to 2,100 cm⁻¹, which cells without them lack."]}, "run_times": ["r²SCAN+rVV10 relaxation, perturbation theory with a field and Allen–Feldman sums in our DFT code (96 atoms): 365 s on 16 vCPUs (AMD EPYC)."]}